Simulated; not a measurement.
{"formula": "Pd6PtBi", "space_group": "P4/mmm", "property": "relaxed structure and formation energy", "method": {"name": "r²SCAN", "program": "dft", "known_error": "On alloys and other crystals with few anions or none in our tests, it missed measured formation enthalpies by 0.05 eV per atom and volumes by 1.5% on average. Its competing phases and elements may have used any of our builds. Put on one zero, their energies agreed within 0.13 meV per atom in nine of ten, but about one magnetic run in fifty ended in another state."}, "notes": ["A learned potential took the relaxation's first steps, and DFT finished it. No distortion of lower symmetry was looked for, except any that an order of spins or orbitals brings, so the crystal may be unstable against one.", "The values with spin–orbit coupling rest on a further run, with no atom moved. All the others leave it out. In our tests on four compounds of Pb, formation energies lay 0.12 eV per atom below measured enthalpies on average without the coupling, and 0.03 below with it.", "The hull is built from a list of measured and predicted phases of these elements, in the same method. Most of those were relaxed by a learned potential and then loosely by DFT, which in a few left the potential's cell as it was.", "In our tests the cohesive energies of 22 transition metals missed by 0.4 eV per atom on average, and a compound carries its elements' errors in proportion.", "Without spin–orbit coupling, which lowers free atoms of Tl, Pb, Bi and Po, the cohesive energy is too high.", "The states at the Fermi level are averaged over about 0.1 eV.", "A label such as Pd1 counts that element's sites, in the structure's order.", "The formation energy is relative to fcc Pd (ferromagnetic in r²SCAN, unlike the real metal; the moments lower that metal by about 10 meV per Pd atom), fcc Pt and rhombohedral Bi.", "Our list of phases has no other structure of this formula, so none was compared."], "structure": {"cell": {"a": 5.629, "c": 4.043}, "sites": [["Pd", "2e", 0, 0.5, 0.5], ["Pd", "4j", 0.2443, 0.2443, 0], ["Pt", "1b", 0, 0, 0.5], ["Bi", "1d", 0.5, 0.5, 0.5]], "relaxed_in": "r²SCAN", "before_relaxation": {"source": "a calculated one from the Alexandria database", "space_group": "P4/mmm", "cell": {"a": 5.687, "c": 4.079}, "sites": [["Pd", "2e", 0, 0.5, 0.5], ["Pd", "4j", 0.2439, 0.2439, 0], ["Pt", "1b", 0, 0, 0.5], ["Bi", "1d", 0.5, 0.5, 0.5]]}}, "values": {"formation_energy_eV_per_atom": -0.135, "energy_above_hull_meV_per_atom": 21, "cohesive_energy_eV_per_atom": 4.21, "band_gap_eV": 0.0, "states_at_fermi_level_per_eV_per_atom": 0.94, "unenhanced_sommerfeld_coefficient_mJ_per_K2_per_mol_of_atoms": 2.22, "density_g_per_cm3": 13.51, "volume_Å3_per_atom": 16.01, "magnetic_order": "none", "formation_energy_with_spin_orbit_eV_per_atom": -0.106, "band_gap_with_spin_orbit_eV": 0.0, "states_at_fermi_level_with_spin_orbit_per_eV_per_atom": 0.98, "dimensions_of_bonding": 3, "is_polar": false, "nearest_neighbours_Å": {"Pd–Pd": 2.75, "Pd–Bi": 2.81, "Pd–Pt": 2.81}, "neighbours": {"Pd1": "2 Pt at 2.81 Å, 2 Bi at 2.81 Å and 8 Pd at 2.84 Å [cuboctahedron]", "Pd2": "8 Pd (2 at 2.75, 4 at 2.84 and 2 at 2.88 Å), 2 Pt at 2.81 Å and 2 Bi at 2.87 Å [cuboctahedron]", "Pt": "12 Pd at 2.81 Å [cuboctahedron]", "Bi": "12 Pd (4 at 2.81 and 8 at 2.87 Å) [cuboctahedron]"}, "shortest_distances_of_other_pairs_Å": {"Pt–Bi": 3.98}, "lowest_mixture_of_other_formulas": [{"formula": "Pd5Bi", "space_group": "C2/m", "share_of_atoms": 0.75, "formation_energy_eV_per_atom": -0.195, "structure_is_from": "Alexandria"}, {"formula": "PdPt", "space_group": "R-3m", "share_of_atoms": 0.25, "formation_energy_eV_per_atom": -0.04, "structure_is_from": "the Materials Project"}], "energy_above_that_mixture_meV_per_atom": 21}, "notes_on_the_results": {"notes": ["No lower state came from starting with parallel or opposed spins."]}, "run_times": {"relaxation_and_ground_state": ["The learned potential PET-MAD, first guess at the structure, which DFT may not use (8 atoms): 11 s on 4 vCPUs (AMD EPYC).", "r²SCAN single point, 17 runs: from 6 s (8 atoms, 72 k-points, spin-polarised) to 34 s (16 atoms, 160 k-points, spin-polarised, light settings) on 4 vCPUs (AMD EPYC), summing to 4.3 min.", "r²SCAN single point (16 atoms, 160 k-points, spin-polarised, light settings): 14 s on 16 vCPUs (AMD EPYC).", "r²SCAN relaxation (8 atoms, 300 k-points, 5 steps): 20 s on 4 vCPUs (AMD EPYC).", "r²SCAN single point with band energies (8 atoms, 350 k-points, bands at 176 k-points): 18 s on 4 vCPUs (AMD EPYC).", "r²SCAN single point with density of states (8 atoms, 175 k-points, 1,400-point k-mesh for the density of states): 14 s on 4 vCPUs (AMD EPYC).", "r²SCAN+SOC single point with density of states (8 atoms, 175 k-points, 1,400-point k-mesh for the density of states): 24 s on 16 vCPUs (AMD EPYC).", "Together these used 31 vCPU-minutes."]}}